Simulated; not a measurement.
{"formula": "V2O3F3", "space_group": "P1", "property": "band gap", "method": {"name": "HSE06, without phonons or spin–orbit coupling", "program": "dft", "known_error": "In our tests on seven magnetic oxides of Ti or V, HSE06's gap was 0.9 to 2.2 eV wider than the measured one."}, "notes": ["Whether the gap is direct is judged in the zone of the magnetic cell, which is twice as large as the crystal's primitive cell and folds its bands.", "HSE06 can hold up moments and open a false gap in a compound that is really a metal, as many with one d electron or a mixed valence are.", "The remaining notes are on the crystal's structure and ground state.", "r²SCAN+U can choose the wrong magnetic order, or give one to a crystal that really has none.", "A U can give moments to a compound with one d electron that really has none, as it does the metal SrVO₃, and VO₂, whose ions really pair."], "caution": "The crystal's structure or ground state is in some doubt; see the notes after the results.", "structure": {"cell": {"a": 5.133, "b": 5.17, "c": 12.953, "alpha": 90.33, "beta": 90.2, "gamma": 119.96}, "sites": [["V", "1a", 0, 0, 0], ["V", "1a", 0.0065, 0.8999, 0.4984], ["V", "1a", 0.2924, 0.5906, 0.6734], ["V", "1a", 0.3616, 0.6628, 0.1637], ["V", "1a", 0.6423, 0.2854, 0.8253], ["V", "1a", 0.6755, 0.2531, 0.3392], ["O", "1a", 0.2198, 0.8467, 0.5809], ["O", "1a", 0.2235, 0.2573, 0.0813], ["O", "1a", 0.4071, 0.9289, 0.2448], ["O", "1a", 0.4391, 0.3617, 0.7454], ["O", "1a", 0.6552, 0.8348, 0.0861], ["O", "1a", 0.7509, 0.0492, 0.413], ["O", "1a", 0.8913, 0.1746, 0.9214], ["O", "1a", 0.9014, 0.623, 0.4142], ["O", "1a", 1.0142, 0.514, 0.7522], ["F", "1a", 0.0748, 0.2716, 0.5773], ["F", "1a", 0.0837, 0.6829, 0.078], ["F", "1a", 0.3085, 0.0083, 0.9136], ["F", "1a", 0.3185, 0.1939, 0.4172], ["F", "1a", 0.5383, 0.5032, 0.2496], ["F", "1a", 0.5931, 0.9378, 0.748], ["F", "1a", 0.654, 0.7045, 0.577], ["F", "1a", 0.7375, 0.5958, 0.9213], ["F", "1a", 0.9799, 0.3628, 0.2393]], "relaxed_in": "r²SCAN+U (U = 1 eV on V)", "starting_structure": "a calculated one from the Materials Project"}, "values": {"band_gap_eV": 2.41, "gap_type": "direct", "least_direct_gap_eV": 2.41, "sizes_of_the_largest_moments_within_atomic_spheres_μB": {"V": 0.76, "O": 0.12}}, "ground_state": {"method": "r²SCAN+U", "program": "dft", "energy_above_hull_meV_per_atom": 13, "band_gap_eV": 1.04, "magnetic_order": "antiferromagnetic"}, "notes_on_the_results": {"notes": ["The remaining notes are on the crystal's structure and ground state.", "Another structure of this formula, one built by analogy in space group P-1, is large and not calculated here, and lies about 7 meV per atom below the crystal by learned potentials' estimate. The estimate rests on a structure that a learned potential relaxed, and DFT didn't."]}, "run_times": {"this_property": ["HSE06 single point with band energies (48 atoms, 12 k-points, bands at 4 k-points, spin-polarised): 1.8 min on 32 vCPUs (AMD EPYC)."]}}